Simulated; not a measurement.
{"material": "amorphous Hf₀.₇P₀.₃O₂.₁₅ on GaN", "family": "amorphous insulators on GaN and silicon carbide", "design": {"channel": "GaN", "host": "Hf", "guest": "P", "share": 0.3, "nitrogen": 0}, "what": "one cell of amorphous Hf₀.₇P₀.₃O₂.₁₅", "formula": "Hf23O71P10", "method": "Quenched from the melt with the learned potential PET-MAD, which also gave the vibrations, and relaxed with its cell in r²SCAN (our DFT code). The gap with vibrations is from one snapshot, so its difference from the gap at rest is noisy. A gap is at Γ. It passes over one filled level for every 20 anions, and up to as many empty ones that are spread over fewer than ten atoms. The optical permittivity is from r²SCAN in VASP.", "check_against_measurements": {"summary": "Barriers for holes were compared with 18 photoemission values from three groups, mostly of simple oxides on GaN. A change of insulator within one group's values was 0.63 eV off, against 1.03 eV for predicting no change, but among the metal oxides alone it was hardly better than predicting no change. Barriers for electrons failed the same check (1.6 eV off, no better than no change), and oxynitrides, the interface's own dipole and the other properties are unchecked.", "properties": {"barrier for holes": {"bar": "missed, with an error in a change of 0.63 eV, where 0.5 was allowed and predicting no change gives 1.03", "least_change_taken_as_resolved": "0.65 eV"}}, "failed": {"barrier for electrons": "an error in a change of 1.63 eV, against a bar of 0.50 and 1.60 for predicting no change"}}, "known_limit": "Against 12 measured cases on GaN and SiC, ten of this method's conduction edges were within about 0.8 eV, as often high as low. MgO's was about 3 eV too low, and that of an oxide of Al and Ti 1.5 eV too high. So a change in the barrier for electrons between insulators was no better than predicting none.", "caveats": ["By our own rule, a cell is partly crystallised if its cations' strongest Bragg peak is over half a perfect crystal's. Glassy ones have 0.15 to 0.4 of it, and some lie between.", "The hybrid's gaps of these glasses can miss those of real films by about 2 eV either way. Silica's is 9.9 eV against a measured 8.9 (Afanas'ev and Stesmans, 2000), and MgO's barriers on GaN are 2.3 eV for holes and 0.1 for electrons, against a measured 1.2 and 2.8 (Supardan and colleagues, 2019)."], "quench_ps": 14.1, "partly_crystallised": false, "density_g_cm3": 5.881, "optical_permittivity_zz": 3.073, "gap_ev": {"r2scan": 5.308, "hse06": 6.462, "dielectric_dependent_pbe0": 7.811, "dielectric_dependent_pbe0_with_vibrations": 7.616}, "cations": {"Hf": {"anions_around": 6.043, "median_bond_angstrom": 2.082}, "P": {"anions_around": 4.0, "median_bond_angstrom": 1.535}}, "largest_force_left_ev_angstrom": 0.041, "structure_from_learned_potential": {"lattice_angstrom": [[11.59, 0.0, 0.0], [0.0, 11.59, 0.0], [0.0, 0.0, 11.59]], "sites_fractional": [["O", 0.317, 0.3409, 0.0616], ["Hf", 0.0204, 0.2508, 0.3482], ["Hf", 0.3006, 0.0045, 0.9608], ["O", 0.9322, 0.5242, 0.2043], ["Hf", 0.408, 0.2988, 0.6899], ["O", 0.1112, 0.4325, 0.1198], ["O", 0.7378, 0.4486, 0.8162], ["Hf", 0.6689, 0.0955, 0.7193], ["O", 0.2403, 0.5896, 0.6125], ["O", 0.5321, 0.5757, 0.4574], ["Hf", 0.875, 0.0065, 0.1459], ["O", 0.6233, 0.8337, 0.4703], ["O", 0.9382, 0.3614, 0.744], ["O", 0.3308, 0.1184, 0.3886], ["O", 0.5438, 0.2911, 0.4637], ["Hf", 0.132, 0.8427, 0.4671], ["O", 0.1329, 0.1806, 0.4675], ["O", 0.102, 0.3976, 0.6], ["Hf", 0.9106, 0.6992, 0.5825], ["O", 0.0624, 0.6537, 0.9951], ["O", 0.7314, 0.3257, 0.0378], ["Hf", 0.5118, 0.1797, 0.3274], ["O", 0.2901, 0.9782, 0.7754], ["O", 0.1669, 0.2208, 0.2355], ["O", 0.9769, 0.6098, 0.7098], ["O", 0.9331, 0.434, 0.0013], ["O", 0.2326, 0.7049, 0.7884], ["O", 0.4116, 0.1577, 0.9753], ["O", 0.1156, 0.2407, 0.7482], ["O", 0.9504, 0.8021, 0.4135], ["P", 0.2973, 0.6949, 0.6647], ["P", 0.5477, 0.9413, 0.4647], ["P", 0.5545, 0.9122, 0.8838], ["O", 0.2882, 0.0055, 0.1263], ["O", 0.7184, 0.4241, 0.599], ["O", 0.7195, 0.418, 0.31], ["O", 0.9864, 0.7908, 0.1966], ["P", 0.9805, 0.4312, 0.1249], ["O", 0.4259, 0.6985, 0.6629], ["Hf", 0.6136, 0.6787, 0.5589], ["O", 0.2942, 0.5009, 0.3491], ["O", 0.3184, 0.168, 0.5954], ["O", 0.1452, 0.9412, 0.333], ["O", 0.0534, 0.0397, 0.7775], ["O", 0.9672, 0.1965, 0.9042], ["P", 0.3888, 0.2918, 0.9647], ["Hf", 0.7484, 0.279, 0.2052], ["O", 0.9935, 0.8015, 0.8388], ["O", 0.7664, 0.628, 0.4956], ["Hf", 0.135, 0.8861, 0.7556], ["Hf", 0.2447, 0.3743, 0.226], ["O", 0.9653, 0.1045, 0.2668], ["Hf", 0.7275, 0.2895, 0.4846], ["P", 0.8937, 0.7937, 0.2909], ["O", 0.4913, 0.1472, 0.722], ["Hf", 0.843, 0.5324, 0.36], ["O", 0.8869, 0.3294, 0.4231], ["O", 0.5132, 0.3361, 0.9637], ["P", 0.6591, 0.4595, 0.712], ["O", 0.1252, 0.4454, 0.8126], ["O", 0.1761, 0.1354, 0.9282], ["O", 0.8179, 0.9015, 0.2703], ["O", 0.4027, 0.3188, 0.2923], ["O", 0.5822, 0.0317, 0.5582], ["P", 0.0753, 0.1509, 0.846], ["Hf", 0.8378, 0.3287, 0.8922], ["O", 0.5318, 0.926, 0.7519], ["O", 0.0297, 0.8348, 0.6148], ["Hf", 0.0292, 0.8207, 0.0197], ["O", 0.1731, 0.8836, 0.9355], ["O", 0.2214, 0.9996, 0.5427], ["Hf", 0.6138, 0.1922, 0.9984], ["Hf", 0.1525, 0.5253, 0.4675], ["O", 0.7606, 0.1197, 0.1015], ["Hf", 0.4016, 0.0071, 0.6514], ["Hf", 0.1496, 0.0497, 0.2096], ["Hf", 0.0872, 0.6123, 0.8356], ["O", 0.5421, 0.002, 0.3481], ["O", 0.7811, 0.7579, 0.681], ["O", 0.4259, 0.907, 0.5075], ["O", 0.6071, 0.0302, 0.9187], ["Hf", 0.8116, 0.8404, 0.8309], ["O", 0.5525, 0.381, 0.7239], ["O", 0.3342, 0.317, 0.8449], ["P", 0.2469, 0.1194, 0.4894], ["O", 0.1091, 0.3994, 0.3482], ["O", 0.7558, 0.1813, 0.6065], ["O", 0.0416, 0.9913, 0.0891], ["O", 0.9779, 0.5656, 0.4675], ["Hf", 0.4383, 0.4372, 0.4256], ["O", 0.9333, 0.3151, 0.1836], ["O", 0.8643, 0.883, 0.0058], ["O", 0.6961, 0.1847, 0.3453], ["O", 0.7125, 0.2112, 0.8472], ["O", 0.1675, 0.6892, 0.4197], ["O", 0.443, 0.895, 0.9503], ["O", 0.5735, 0.2194, 0.1701], ["P", 0.0666, 0.368, 0.7208], ["O", 0.2473, 0.8103, 0.6156], ["O", 0.6198, 0.584, 0.7049], ["O", 0.7899, 0.9857, 0.7633], ["O", 0.815, 0.689, 0.2865], ["O", 0.3541, 0.3995, 0.5644], ["O", 0.6457, 0.8188, 0.8989]]}, "structure_after_r2scan": {"lattice_angstrom": [[11.365, -0.282, -0.091], [-0.282, 12.142, -0.321], [-0.091, -0.321, 11.374]], "sites_fractional": [["O", 0.3246, 0.3377, 0.0627], ["Hf", 0.0264, 0.2453, 0.3528], ["Hf", 0.2918, 0.0215, 0.9585], ["O", 0.9437, 0.516, 0.2171], ["Hf", 0.4214, 0.2948, 0.6807], ["O", 0.1234, 0.4324, 0.1295], ["O", 0.7438, 0.4576, 0.8303], ["Hf", 0.6687, 0.0977, 0.7206], ["O", 0.242, 0.597, 0.6238], ["O", 0.5418, 0.5622, 0.4693], ["Hf", 0.8726, 0.0003, 0.148], ["O", 0.6022, 0.8286, 0.465], ["O", 0.9364, 0.3647, 0.75], ["O", 0.305, 0.0999, 0.3794], ["O", 0.5339, 0.2834, 0.4908], ["Hf", 0.1397, 0.8297, 0.4544], ["O", 0.1204, 0.166, 0.476], ["O", 0.0944, 0.3979, 0.5994], ["Hf", 0.915, 0.7009, 0.579], ["O", 0.0734, 0.6745, 0.9603], ["O", 0.7423, 0.3133, 0.0577], ["Hf", 0.5036, 0.1699, 0.3327], ["O", 0.2802, 0.0017, 0.7715], ["O", 0.1685, 0.2175, 0.2364], ["O", 0.0076, 0.633, 0.7022], ["O", 0.9405, 0.4309, 0.0111], ["O", 0.2863, 0.7022, 0.804], ["O", 0.4137, 0.1632, 0.9695], ["O", 0.1131, 0.2497, 0.7466], ["O", 0.9578, 0.777, 0.3926], ["P", 0.3112, 0.7043, 0.6704], ["P", 0.5365, 0.935, 0.4579], ["P", 0.5415, 0.9222, 0.8833], ["O", 0.2912, 0.0256, 0.1283], ["O", 0.7369, 0.4354, 0.6065], ["O", 0.7218, 0.4116, 0.3222], ["O", 0.9816, 0.7742, 0.1703], ["P", 0.9902, 0.4254, 0.1356], ["O", 0.4389, 0.7117, 0.6375], ["Hf", 0.6128, 0.6843, 0.5661], ["O", 0.3028, 0.4919, 0.3587], ["O", 0.3182, 0.1618, 0.589], ["O", 0.1476, 0.9195, 0.3207], ["O", 0.0413, 0.0579, 0.7639], ["O", 0.9608, 0.2071, 0.9015], ["P", 0.3986, 0.292, 0.9638], ["Hf", 0.7619, 0.2667, 0.2271], ["O", 0.9747, 0.8361, 0.8229], ["O", 0.7643, 0.6415, 0.4849], ["Hf", 0.1173, 0.9126, 0.7417], ["Hf", 0.2512, 0.3649, 0.2303], ["O", 0.971, 0.0987, 0.2687], ["Hf", 0.7237, 0.2924, 0.5012], ["P", 0.8936, 0.7796, 0.2698], ["O", 0.4949, 0.148, 0.7189], ["Hf", 0.8299, 0.5455, 0.3516], ["O", 0.8718, 0.2866, 0.4072], ["O", 0.5274, 0.3328, 0.974], ["P", 0.6702, 0.4701, 0.7188], ["O", 0.1345, 0.4467, 0.8154], ["O", 0.1685, 0.1458, 0.9272], ["O", 0.8285, 0.8884, 0.2655], ["O", 0.4024, 0.3066, 0.3059], ["O", 0.5799, 0.0226, 0.5573], ["P", 0.0686, 0.1639, 0.8416], ["Hf", 0.8349, 0.3341, 0.8993], ["O", 0.5145, 0.9306, 0.7498], ["O", 0.026, 0.8409, 0.5944], ["Hf", 0.0239, 0.8272, 0.0005], ["O", 0.1673, 0.8967, 0.918], ["O", 0.206, 0.9941, 0.5466], ["Hf", 0.6158, 0.1897, 0.0087], ["Hf", 0.1507, 0.5244, 0.4712], ["O", 0.7622, 0.115, 0.1179], ["Hf", 0.3972, 0.0105, 0.6486], ["Hf", 0.1547, 0.0464, 0.2239], ["Hf", 0.1293, 0.6104, 0.817], ["O", 0.5341, 0.9956, 0.3437], ["O", 0.7772, 0.757, 0.6749], ["O", 0.4076, 0.9112, 0.4965], ["O", 0.6081, 0.0339, 0.9184], ["Hf", 0.7957, 0.8524, 0.8264], ["O", 0.5619, 0.3891, 0.7232], ["O", 0.3481, 0.3138, 0.8409], ["P", 0.2333, 0.1069, 0.492], ["O", 0.1135, 0.3908, 0.358], ["O", 0.7555, 0.1911, 0.6178], ["O", 0.044, 0.9821, 0.0938], ["O", 0.9695, 0.5593, 0.4676], ["Hf", 0.4404, 0.4284, 0.4394], ["O", 0.9448, 0.3128, 0.1887], ["O", 0.8525, 0.885, 0.0037], ["O", 0.6787, 0.1842, 0.3606], ["O", 0.7106, 0.2131, 0.8536], ["O", 0.1722, 0.6774, 0.421], ["O", 0.4291, 0.9145, 0.9522], ["O", 0.5674, 0.2071, 0.1785], ["P", 0.0663, 0.3695, 0.7232], ["O", 0.2458, 0.8079, 0.6312], ["O", 0.6302, 0.5866, 0.71], ["O", 0.7815, 0.9862, 0.7542], ["O", 0.8031, 0.682, 0.2598], ["O", 0.3483, 0.3969, 0.5763], ["O", 0.6251, 0.8292, 0.894]]}, "run_times": ["r²SCAN and HSE06 on the channel's crystal in our DFT code (4 atoms): 11 s on 16 vCPUs (Intel Xeon).", "melt, quench and vibrations of the glass with PET-MAD, 6 runs (104 atoms): 1,582 to 1,997 s each on 4 vCPUs (AMD EPYC).", "r²SCAN relaxation of the glass in our DFT code, 6 runs (104 atoms): 281 to 667 s each on 16 vCPUs (AMD EPYC, Intel Xeon).", "levels of the glass in our DFT code, once with HSE06 and twice with dielectric-dependent PBE0, 6 runs (104 atoms): 395 to 1,050 s each on 16 vCPUs (AMD EPYC, Intel Xeon).", "melt and quench of the insulator on the channel with PET-MAD, 10 runs (284 atoms): 604 to 2,083 s each on 16 vCPUs (AMD EPYC, Intel Xeon).", "r²SCAN relaxation of the stack in our DFT code, 10 runs (374 atoms): 382 to 933 s each on 16 vCPUs (AMD EPYC, Intel Xeon)."]}